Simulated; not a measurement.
{"step": "Ru(Me-amd)2(CO)2* → Ru(CH3NC(CH3)NCH2)(Me-amd)(CO)2* + H*", "covered_by": "Si*, 20 in the cell, or 12.6 a nm²", "abbreviations": {"Me-amd": "N,N'-dimethylacetamidinate, C4H9N2"}, "face": "Ru(0001)", "about": "Part of a network of reactions for the thermal atomic layer deposition of Ru on itself. The slab was cut from the crystal at rev-vdW-DF2's lattice (a = 2.711, c = 4.276 Å), and is 6.4 Å thick, with its lowest 50% of atoms held. In rev-vdW-DF2's tests of this slab with Cl, CO and an adatom, a finer k-mesh than the energies' moved an energy of adsorption by up to 0.01 eV (0.5%), a wider cell (where the site was the same) by 0.01 eV (0.6%), and more held layers by 0.07 eV (3.3%), where the percentages are of those energies' mean size.", "method": "Plane-wave PAW DFT in our DFT code. rev-vdW-DF2 made the structures and vibrations, from starts that learned potentials proposed, and r²SCAN+rVV10, optB88-vdW and RPBE are single points on those structures. optB88-vdW is close kin to rev-vdW-DF2, so their agreement shows little. RPBE has no dispersion, so it binds large fragments too weakly, to the slab and to each other. A star marks what is adsorbed. Energies are electronic, with no zero-point energy unless they say so. PET-MAD ran with D3 dispersion. The slab is Ru100, with its lowest 50 atoms held, in a cell of 1.59 nm² by 30 Å, with a dipole correction. Its k-mesh is 2×2 shifted for structures and 3×3 shifted for energies, which are extrapolated from a Gaussian smearing of 0.2 eV. Each energy had a search for lower electronic states. rev-vdW-DF2's also tested for a magnet, and the other methods have spin only where it found one. In a bond or a structure the slab's atoms are marked (s) and the layer's (l), and z is from the slab's highest atom under the layer alone. Atoms count as bonded within 1.22 times the sum of their covalent radii plus 0.1 Å, and hollows of different stacking aren't told apart. Wavenumbers are with the slab held still, so by the reduced mass the stretch of a bond to one of its atoms is too low, by up to about half where that atom is much the lighter. The layer is held still too, so the stretch of a heavy atom's bond to one of its light atoms can be several times too low. The layer serves as the surface. Its atoms stay near their places in the lowest arrangement found in which all touch the slab, and none of the slab's moves by over about 1.8 Å. Each energy is taken against that layer alone. Whatever the equation names is added to the whole layer. Whether such a layer would form, or last at a process's temperature, isn't tested here. Each reactant and product is at its lowest found, in a cell of its own with the whole layer. But Ru(Me-amd)2(CO)2* was sought by landing the free molecule, so a lower form may lie behind a barrier. A path may pass through such a form, and the values still count from the given one.", "the_layer_alone_in_rev-vdW-DF2": {"copies_by_their_bonds": {"Si to 3 Ru": 17, "Si to 2 Ru": 3}, "contacts_of_bonding_length_between_copies": {"Si–Si": 27}}, "search": "The learned potential PET-MAD began 18 scans and 40 guesses with the bonds half made, and refined the lowest. Another search began from a low pose of Ru(Me-amd)2(CO)2* that DFT had relaxed. DFT tried only the lowest few paths, and a lower one may exist. Moves between sites are taken to be faster than the step.", "known_errors": ["Against 15 barriers of small molecules on Ru, Rh, Ir and NiAl, derived from measurements (three are those of functionals that match molecular beams, one of them RPBE), the mean absolute error was 0.41 eV (46% of the mean size) in rev-vdW-DF2, 0.50 (55%) in r²SCAN+rVV10, 0.35 (39%) in optB88-vdW and 0.16 (18%) in RPBE. On average rev-vdW-DF2 put the 7 from the gas 0.56 eV (77%) too low, the 5 splittings on the surface 0.29 eV (31%) too low and the 3 recombinations 0.28 eV (22%) too high. In rev-vdW-DF2, 29 differences between them of over 0.2 eV (0.87 on average) were 58% off, and 86% had the right sign. So rev-vdW-DF2 missed our pass mark (0.2 eV and 25%, with differences under 50% off and 85% right in sign). RPBE met it. Trends between faces are barely tested. No measured case had a halogen, a precursor or a large ligand, or was on Mo or a silicide.", "In all 26 whole reactions that were checked against tabulated enthalpies (of metal halides, carbonyls and RuO₄), all four methods put the way from the gaseous precursor to the film too far uphill, by a mean 1.6 to 1.9 eV a molecule (47% to 57% of the mean size). Their spread doesn't show this error, and how it's shared among the steps is unknown.", "That check is of clean faces. Among spectators only two values were checked, water's binding among O on Ru and CO's barrier to burning among O on Rh (with 0.44 of a layer, against the measured 0.5), and the mean absolute error was 0.18 eV (20% of the mean size) in rev-vdW-DF2, 0.33 (37%) in r²SCAN+rVV10, 0.18 (21%) in optB88-vdW and 0.27 (30%) in RPBE. These are too few for a pass.", "A lower arrangement may exist. A fragment that is no step's reactant has seldom had such a start.", "Of 161 random states and tops on covered faces, a search twice as long from another seed found one lower by over 0.1 eV for 29 (18%), by 1.12 eV at most, and only a higher one for 25. It found one for 1 of the 2 that had none.", "In 14 random cases with no spin in the narrower cells, VASP's r²SCAN+rVV10 gave the saddles' heights over their two ends within 0.008 eV of this program's on average (1.0% of their mean size), and 0.04 eV at worst."], "outcome": "The top is a saddle that was converged on DFT's forces, with a negative curvature along its mode. DFT relaxations from its two sides gave the structures before and after it. Those could stop at 0.05 eV/Å, so either may be a shelf and no true minimum.", "top_above_the_reactants_eV": {"covered": {"rev-vdW-DF2": 0.53, "r²SCAN+rVV10": 0.47, "optB88-vdW": 0.6, "RPBE": 0.38, "range": "0.22 eV, 44% of their mean size (0.13 eV without RPBE)"}, "clean": {"rev-vdW-DF2": 0.41, "r²SCAN+rVV10": 0.45, "optB88-vdW": 0.49, "RPBE": 0.46}}, "top_above_the_free_molecule_eV": {"covered": {"rev-vdW-DF2": -0.36, "r²SCAN+rVV10": -0.54, "optB88-vdW": -0.53, "RPBE": 0.83, "range": "1.37 eV, 242% of their mean size (0.18 eV without RPBE)", "signs": "differ, but only by RPBE's"}, "clean": {"rev-vdW-DF2": -4.31, "r²SCAN+rVV10": -5.08, "optB88-vdW": -4.12, "RPBE": -0.32}}, "top_above_the_products_eV": {"covered": {"rev-vdW-DF2": 3.12, "r²SCAN+rVV10": 3.68, "optB88-vdW": 2.73, "RPBE": 0.88, "range": "2.80 eV, 108% of their mean size (0.95 eV without RPBE)"}, "clean": {"rev-vdW-DF2": 0.89, "r²SCAN+rVV10": 0.93, "optB88-vdW": 0.89, "RPBE": 0.88}}, "reaction_energy_eV": {"covered": {"rev-vdW-DF2": -2.6, "r²SCAN+rVV10": -3.21, "optB88-vdW": -2.13, "RPBE": -0.5, "range": "2.71 eV, 128% of their mean size (1.08 eV without RPBE)", "signs": "agree"}, "clean": {"rev-vdW-DF2": -0.48, "r²SCAN+rVV10": -0.49, "optB88-vdW": -0.4, "RPBE": -0.42}}, "rise_of_the_top_from_the_clean_face_eV": {"rev-vdW-DF2": 3.95, "r²SCAN+rVV10": 4.54, "optB88-vdW": 3.59, "RPBE": 1.16, "range": "3.38 eV, 102% of their mean size (0.95 eV without RPBE)", "signs": "agree"}, "rates": {"about": "By transition-state theory, at kT/h over the highest in free energy of the top and the two sides, with no tunnelling, diffusion or count of equivalent paths. Where two fragments meet, a constant is per site, and is to be multiplied by both coverages. The adsorbate's atoms vibrate harmonically on a rigid slab, with imaginary modes and those under 50 cm⁻¹ raised to that, which understates the entropy of what is loosely bound. They leave out the layer's own vibrations and the entropy of its arrangements.", "°C": [200, 300, 400], "forward": {"rev-vdW-DF2_zero_point_change_to_the_top_eV": -0.11, "rev-vdW-DF2_prefactor_over_the_top_at_300_°C_per_s": "4.5e+11", "log10_rate_constant_per_s": {"rev-vdW-DF2": [7.2, 8.0, 8.6], "r²SCAN+rVV10": [7.8, 8.5, 9.0], "optB88-vdW": [6.4, 7.3, 8.0], "RPBE": [8.8, 9.3, 9.7], "range": [2.4, 2.0, 1.7], "range_without_RPBE": [1.4, 1.2, 1.0]}}, "backward": {"rev-vdW-DF2_zero_point_change_to_the_top_eV": -0.07, "rev-vdW-DF2_prefactor_over_the_top_at_300_°C_per_s": "1.4e+17", "log10_rate_constant_per_s": {"rev-vdW-DF2": [-15.6, -9.7, -5.6], "r²SCAN+rVV10": [-21.5, -14.6, -9.8], "optB88-vdW": [-11.4, -6.2, -2.6], "RPBE": [8.3, 10.0, 11.2], "range": [29.8, 24.6, 21.0], "range_without_RPBE": [10.1, 8.4, 7.2]}}, "from_the_gas": {"about": "Of an ideal gas that is trapped at every collision, and then either leaves or takes this step, on 15 sites a nm².", "collisions_per_site_and_s_at_10_Pa": [4500.0, 4100.0, 3700.0], "log10_chance_per_collision": {"rev-vdW-DF2": [-3.0, -3.7, -4.2], "r²SCAN+rVV10": [-1.2, -2.2, -2.8], "optB88-vdW": [-1.3, -2.3, -3.0], "RPBE": [-15.8, -14.2, -13.1], "range": [14.6, 12.0, 10.3], "range_without_RPBE": [1.8, 1.5, 1.4]}}}, "in_rev-vdW-DF2": {"apart": {"Ru(Me-amd)2(CO)2*": "no bond to the slab", "Ru(CH3NC(CH3)NCH2)(Me-amd)(CO)2*": "Ru to 2 Si; C to 1 Si (×3); N to 1 Si (×3)", "H*": "H to 1 Si"}, "along_the_path": {"before": {"eV_against_the_top_on_the_structures_mesh": -0.48, "parting_C2–H3_Å": 1.11, "bonded": "no bond to the slab"}, "top": {"eV_against_the_top_on_the_structures_mesh": 0.0, "parting_C2–H3_Å": 1.76, "bonded": "H to 1 Si"}, "after": {"eV_against_the_top_on_the_structures_mesh": -0.79, "parting_C2–H3_Å": 2.71, "bonded": "C to 1 Si; H to 1 Si"}}, "at_the_top": {"bonds_to_the_slab_Å": {"H3–Si(l)": [1.56]}, "own_bonds_Å": {"Ru1–N6": 2.16, "C2–N6": 1.31, "N6–C7": 1.38, "C7–C8": 1.49, "Ru1–N12": 2.12, "C7–N12": 1.31, "N12–C13": 1.44, "Ru1–N21": 2.06, "C17–N21": 1.44, "N21–C22": 1.33, "C22–C23": 1.5, "Ru1–N27": 2.13, "C22–N27": 1.34, "N27–C28": 1.44, "Ru1–C32": 1.85, "C32–O33": 1.16, "Ru1–C34": 1.89, "C34–O35": 1.16}, "bader_charge_e": -0.05, "bader_charges_e": {"Ru1": 1.2, "C2": 0.55, "N6": -1.18, "C7": 0.98, "C8": 0.01, "N12": -1.12, "C13": 0.37, "C17": 0.37, "N21": -1.14, "C22": 1.02, "C23": 0.01, "N27": -1.13, "C28": 0.38, "C32": 0.93, "O33": -1.12, "C34": 0.93, "O35": -1.11}, "work_function_eV": {"the_layer_alone": 4.98, "with_it": 3.63}, "wavenumbers_cm-1": "314i 18 20 30 34 50 53 66 71 73 82 87 89 94 102 107 113 125 141 147 169 204 215 229 239 246 272 288 318 329 355 359 385 472 490 513 519 534 552 557 568 577 596 603 618 630 777 789 821 928 935 990 1006 1006 1062 1085 1089 1090 1109 1115 1122 1139 1153 1209 1283 1349 1360 1375 1382 1394 1399 1409 1416 1419 1421 1423 1428 1433 1440 1445 1447 1488 1498 1547 1600 1663 1958 2014 2869 2890 2934 2937 2942 2951 2951 2968 2981 2983 2986 2992 2995 3015 3042 3062 3082", "structure_Å": "Ru1 0.00 0.00 6.39; C2 0.11 2.34 4.08; H3 1.31 1.93 2.86; H4 0.33 3.40 3.92; H5 -0.67 1.88 3.48; N6 0.47 1.73 5.19; C7 1.34 2.26 6.12; C8 2.08 3.53 5.90; H9 2.65 3.48 4.96; H10 2.78 3.75 6.72; H11 1.38 4.38 5.80; N12 1.37 1.44 7.14; C13 2.16 1.57 8.33; H14 2.87 0.73 8.40; H15 1.51 1.52 9.22; H16 2.73 2.52 8.37; C17 -2.00 -1.89 4.69; H18 -1.23 -2.13 3.94; H19 -2.96 -1.82 4.17; H20 -2.05 -2.74 5.40; N21 -1.66 -0.67 5.36; C22 -2.47 0.30 5.77; C23 -3.85 0.57 5.27; H24 -4.57 0.59 6.10; H25 -4.17 -0.18 4.54; H26 -3.89 1.55 4.77; N27 -1.83 1.04 6.69; C28 -2.21 2.38 7.06; H29 -1.82 3.15 6.36; H30 -1.82 2.62 8.06; H31 -3.31 2.50 7.09; C32 -0.25 -1.17 7.81; O33 -0.39 -1.86 8.73; C34 1.36 -1.11 5.71; O35 2.16 -1.81 5.27; Si(l) 1.46 1.79 1.31"}}, "notes": ["Ru(Me-amd)2(CO)2* is bound differently on the clean face (Ru to 2 Ru; N to 1 Ru (×3); H to 1 Ru; N to 2 Ru; C to 1 Ru), so the two faces' values are of unlike states.", "Ru(Me-amd)2(CO)2* is taken as it lands from the gas, with no full bond from its Ru to the slab. A form with one may be much lower, and may be the one in which it lands on another face.", "Ru(CH3NC(CH3)NCH2)(Me-amd)(CO)2* is bound differently on the clean face (Ru to 2 Ru; C to 1 Ru (×2); N to 2 Ru; N to 1 Ru (×3)), so the two faces' values are of unlike states.", "Some of the clean face's values are from a cell of another width.", "The two faces' tops are bound in unlike ways, so their difference includes a change of path.", "In RPBE the reactant lies above the free molecule at this structure, so barriers and rates from that state mean little there."], "doubts": ["Some of these results are doubtful; see the notes after them."], "notes_on_the_results": {"doubts": ["Ru(Me-amd)2(CO)2* moves an atom of the slab or the layer by 0.76 Å, so it doesn't simply lie on the face as that was cut.", "In rev-vdW-DF2 2 of 4 starts of Ru(Me-amd)2(CO)2* didn't stay as they were. The lowest of those moved an atom of the surface by 1.9 Å, 0.02 eV below the given state, which may be short-lived.", "Ru(CH3NC(CH3)NCH2)(Me-amd)(CO)2* moves an atom of the slab or the layer by 1.29 Å, so it doesn't simply lie on the face as that was cut.", "In rev-vdW-DF2 1 of 4 starts of Ru(CH3NC(CH3)NCH2)(Me-amd)(CO)2* didn't stay as they were. The lowest of those became Ru(CO)2* + Me-amd* + CH3NC(CH3)NCH2*, 1.10 eV below the given state, which may be short-lived.", "In rev-vdW-DF2 1 of 5 starts of Ru(CH3NC(CH3)NCH2)(Me-amd)(CO)2* on the clean face didn't stay as they were. The lowest of those became Ru(CH3NC(CH3)NCH2)(Me-amd)(CO)* + CO*, 0.16 eV above the given state, which may be short-lived.", "In rev-vdW-DF2 2 of 4 starts of H* didn't stay as they were. The lowest of those moved an atom of the surface by 1.8 Å, 0.24 eV above the given state.", "The top moves an atom of the slab or the layer by 0.79 Å, so it doesn't simply lie on the face as that was cut."]}, "run_times": ["a search for a fragment's layers with the learned potential PET-MAD (137 atoms): 3,958 s on 16 vCPUs (AMD EPYC).", "anneals by molecular dynamics, and relaxations with a learned potential, and not DFT (120 atoms): 50 s on one shared H100.", "relaxations with a learned potential, and not DFT (120 atoms): 1 s on one shared H100.", "rev-vdW-DF2 relaxation of a slab in our DFT code, 5 runs (120 atoms): 165 to 324 s each on 16 vCPUs (AMD EPYC, Intel Xeon).", "rev-vdW-DF2 single point on a slab in our DFT code, with a search for lower electronic states, 2 runs (120 atoms): 242 to 1,094 s each on 16 vCPUs (Intel Xeon).", "a search for a fragment's poses with the learned potential PET-MAD (155 atoms): 3,081 s on 16 vCPUs (Intel Xeon).", "a search for a step's saddles with the learned potential PET-MAD, 3 runs (155 atoms): 4,767 to 6,621 s each on 16 vCPUs (Intel Xeon).", "rev-vdW-DF2 search for a saddle and its ends in our DFT code, with the learned potential PET-MAD choosing the steps, 2 runs (155 atoms): 4,760 to 5,697 s each on 16 vCPUs (AMD EPYC, Intel Xeon).", "a run of our DFT code that needed more memory, 2 runs (120 to 155 atoms): 528 to 539 s each on 16 vCPUs (Intel Xeon).", "rev-vdW-DF2 single point on a slab in our DFT code, with a search for lower electronic states, 2 runs (120 to 155 atoms): 1,443 to 1,696 s each on 32 vCPUs (Intel Xeon).", "r²SCAN+rVV10 single point on a slab in our DFT code, with a search for lower electronic states, 2 runs (120 to 155 atoms): 519 to 604 s each on 16 vCPUs (AMD EPYC).", "optB88-vdW single point on a slab in our DFT code, with a search for lower electronic states, 2 runs (120 to 155 atoms): 121 to 175 s each on 16 vCPUs (AMD EPYC).", "RPBE single point on a slab in our DFT code, with a search for lower electronic states, 2 runs (120 to 155 atoms): 141 to 278 s each on 16 vCPUs (AMD EPYC, Intel Xeon).", "rev-vdW-DF2 force constants of an adsorbate by finite differences in our DFT code, 6 runs (155 atoms): 1,417 to 2,808 s each on 16 vCPUs (AMD EPYC, Intel Xeon)."]}